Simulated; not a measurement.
{"formula": "BaAgCmTe3", "space_group": "Cmcm", "property": "relaxed structure and formation energy", "method": {"name": "r²SCAN+rVV10", "program": "dft", "known_error": "On compounds of Pa to Cm in our tests, with or without rVV10, it missed over 50 measured formation enthalpies by 0.07 to 0.08 eV per atom and 147 volumes by 2.2% on average."}, "notes": ["DFT took every step of the relaxation. No distortion of lower symmetry was looked for, except any that an order of spins or orbitals brings, so the crystal may be unstable against one.", "The values with spin–orbit coupling rest on a further run, with no atom moved and the spins started along c. All the others leave it out. With Pa to Cm we haven't tested the coupling's effect on the formation energy against measurement, and it can differ much between functionals and between programs.", "The hull is built from a list of measured and predicted phases of these elements, in the same method. Most of those were relaxed by a learned potential and then loosely by DFT, which in a few left the potential's cell as it was.", "In our tests the cohesive energies of 22 transition metals missed by 0.4 eV per atom on average, and a compound carries its elements' errors in proportion.", "In our tests the cohesive energies of Th to Cm missed by up to 1 eV per atom.", "The density takes Cm's mass number as 247.", "A label such as Te1 counts that element's sites, in the structure's order.", "Our list of phases has no other structure of this formula, so none was compared.", "Nearly all the compounds of Cm from which the hull is built are copies of like elements' compounds, so a missing competing phase is likelier than usual.", "Curium has no stable isotope, so this crystal is radioactive.", "Its gap is called direct or indirect in the zone of the magnetic cell, which is twice as large as the crystal's primitive cell and folds its bands.", "Without spin–orbit coupling, a narrow gap in r²SCAN+rVV10 of a compound of Sb, Te, Hg or Tl can be too wide as well as too narrow.", "With spin–orbit coupling a gap in r²SCAN+rVV10 is usually too narrow, so it needn't be nearer the real one than the gap without.", "r²SCAN+rVV10 can choose the wrong magnetic order, or give one to a crystal that really has none."], "caution": "Some of these results are doubtful; see the notes after them.", "values": {"formation_energy_eV_per_atom": -1.443, "energy_above_hull_meV_per_atom": 0, "cohesive_energy_eV_per_atom": 4.28, "band_gap_eV": 1.16, "gap_is_direct": false, "least_direct_gap_eV": 1.4, "density_g_per_cm3": 7.4, "volume_Å3_per_atom": 32.72, "magnetic_order": "antiferromagnetic", "kind_of_order_is_decided_in_this_method": true, "net_moment_μB_per_formula_unit": 0.0, "formation_energy_with_spin_orbit_eV_per_atom": -1.426, "band_gap_with_spin_orbit_eV": 0.89, "dimensions_of_bonding": 3, "is_polar": false, "nearest_neighbours_Å": {"Ag–Te": 2.79, "Cm–Te": 3.12, "Ba–Te": 3.46}, "neighbours": {"Ag": "4 Te (2 at 2.79 and 2 at 2.82 Å) and 4 Cm at 3.70 Å [AgTe₄ tetrahedron]", "Ba": "8 Te (2 at 3.46, 4 at 3.57 and 2 at 3.90 Å)", "Cm": "6 Te (2 at 3.12 and 4 at 3.16 Å) and 4 Ag at 3.70 Å [CmTe₆ octahedron, angles 86 to 94°]", "Te1": "2 Ag at 2.82 Å (107° apart), 2 Cm at 3.12 Å and 2 Ba at 3.46 Å", "Te2": "1 Ag at 2.79 Å, 2 Cm at 3.16 Å and 3 Ba (2 at 3.57 and 1 at 3.90 Å)"}, "shortest_distances_of_other_pairs_Å": {"Ag–Ba": 3.94}, "lowest_mixture_of_other_formulas": [{"formula": "BaCm2Te4", "space_group": "Pnma", "share_of_atoms": 0.583, "formation_energy_eV_per_atom": -1.742, "structure_is_by_analogy": true}, {"formula": "BaAg2Te2", "space_group": "Pnma", "share_of_atoms": 0.417, "formation_energy_eV_per_atom": -0.917, "structure_is_from": "the Materials Project"}], "energy_above_that_mixture_meV_per_atom": -45}, "structure": {"cell": {"a": 4.539, "b": 15.009, "c": 11.525}, "sites": [["Ag", "4c", 0, 0.4693, 0.25], ["Ba", "4c", 0, 0.7543, 0.25], ["Cm", "4a", 0, 0, 0], ["Te", "4c", 0, 0.0805, 0.25], ["Te", "8f", 0, 0.3594, 0.0542]], "relaxed_in": "r²SCAN+rVV10", "before_relaxation": {"source": "a guess, made by putting other elements into another crystal's structure, with its cell estimated from like compounds, by learned potentials and a fit to DFT's volumes", "space_group": "Cmcm", "cell": {"a": 4.555, "b": 15.243, "c": 11.576}, "sites": [["Ag", "4c", 0, 0.4716, 0.25], ["Ba", "4c", 0, 0.7541, 0.25], ["Cm", "4a", 0, 0, 0], ["Te", "4c", 0, 0.0804, 0.25], ["Te", "8f", 0, 0.3626, 0.055]]}}, "notes_on_the_results": {"notes": ["Through its 4 Te, Ag shares edges with 3 Ba and 4 Cm, and corners with 2 Ag (Ag–Te–Ag 107°) and 4 Ba. Through its 8 Te, Ba shares faces with 2 Ba, edges with 3 Ag, 4 Ba and 6 Cm, and corners with 4 Ag and 4 Cm. Through its 6 Te, Cm shares edges with 4 Ag, 6 Ba and 2 Cm, and corners with 4 Ba and 2 Cm (Cm–Te–Cm 135°).", "The formation energy is relative to fcc Ag, bcc Ba, antiferromagnetic distorted double hcp Cm and trigonal Te.", "The relaxed crystal is itself among the listed phases, one built by analogy with a form of BaYAgTe₃.", "Its band edges weren't searched for again with spin–orbit coupling, so its gap with that may be too wide."]}, "run_times": {"relaxation_and_ground_state": ["r²SCAN+rVV10 single point, 3 runs (12 atoms, spin-polarised): from 65 s (48 k-points, light settings) to 1.9 min (24 k-points) on 4 vCPUs (Intel Xeon), summing to 4.1 min.", "r²SCAN+rVV10 single point, 12 runs (spin-polarised): from 9 s (12 atoms, 48 k-points, light settings) to 2.6 min (24 atoms, 72 k-points) on 16 vCPUs, summing to 11 min.", "r²SCAN+rVV10 relaxation (12 atoms, 81 k-points, spin-polarised, 6 steps): 2.6 min on 16 vCPUs (Intel Xeon).", "r²SCAN+rVV10 single point with band energies, 3 runs (24 atoms, spin-polarised): from 88 s (8 k-points, bands at 12 k-points) to 6.0 min (72 k-points, bands at 62 k-points) on 16 vCPUs (Intel Xeon), summing to 13 min.", "r²SCAN+rVV10+SOC single point with band energies (24 atoms, 8 k-points, bands at 12 k-points): 15 min on 16 vCPUs (Intel Xeon).", "Together these used 11 vCPU-hours."]}}